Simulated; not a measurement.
{"step": "Rh(cod)(Cp)* + O* → Rh(cyclo[CCHCHCHCH])(cod)* + OH*", "abbreviations": {"cod": "1,5-cyclooctadiene, C8H12", "Cp": "cyclopentadienyl, C5H5"}, "face": "Rh(100)", "about": "Part of a network of reactions for the thermal atomic layer deposition of Rh on itself. The slab was cut from the crystal at rev-vdW-DF2's lattice (a = 3.811 Å), and is 7.6 Å thick, with its lowest 60% of atoms held. In rev-vdW-DF2 its surface energy is 14% above that of the lowest face that was tried, (111). In rev-vdW-DF2's tests of this slab with Cl, CO and an adatom, a finer k-mesh than the energies' moved an energy of adsorption by up to 0.01 eV (0.6%), a wider cell (where the site was the same) by 0.007 eV (0.4%), and more held layers by 0.02 eV (1.1%), where the percentages are of those energies' mean size.", "method": "Plane-wave PAW DFT in our DFT code. rev-vdW-DF2 made the structures and vibrations, from starts that learned potentials proposed, and r²SCAN+rVV10, optB88-vdW and RPBE are single points on those structures. optB88-vdW is close kin to rev-vdW-DF2, so their agreement shows little, and RPBE has no dispersion, so it binds large fragments too weakly. A star marks what is adsorbed. Each fragment is alone in its cell on a clean face, where a film that grows is crowded and rough. Energies are electronic, with no zero-point energy unless they say so. The slab is Rh125, with its lowest 75 atoms held, in a cell of 1.82 nm² by 27.5 Å, with a dipole correction. Its k-mesh is 2×2 shifted for structures and 3×3 shifted for energies, which are extrapolated from a Gaussian smearing of 0.2 eV. Each energy had a search for lower electronic states. rev-vdW-DF2's also tested for a magnet, and the other methods have spin only where it found one. Wavenumbers are with the slab held still, so by the reduced mass the stretch of a bond to one of its atoms is too low, by up to about half where that atom is much the lighter. Reactants and products are each at their lowest found, and apart, from runs that aren't among those timed here. For a metal complex that any cycle doses, a whole silane, H2, O2, O3 and N2O, that is only among the forms in which it lands from the gas. Atoms count as bonded within 1.22 times the sum of their covalent radii plus 0.1 Å, and hollows of different stacking aren't told apart.", "search": "The learned potential PET-MAD began 18 scans and 40 guesses with the bonds half made, and refined the lowest, which it also tried at 24 other places. Another learned potential climbed from 32 copies of the lowest tops. DFT tried 3 of the lowest paths, and a lower one may exist. Moves between sites and conformers are taken to be faster than the step. One calculator jumped between all these structures, which is the likely cause of any warning on its trajectory's energy.", "known_errors": ["Against 15 barriers of small molecules on Ru, Rh, Ir and NiAl, derived from measurements (three are those of functionals that match molecular beams, one of them RPBE), the mean absolute error was 0.41 eV (46% of the mean size) in rev-vdW-DF2, 0.50 (55%) in r²SCAN+rVV10, 0.35 (39%) in optB88-vdW and 0.16 (18%) in RPBE. On average rev-vdW-DF2 put the 7 from the gas 0.56 eV (77%) too low, the 5 splittings on the surface 0.29 eV (31%) too low and the 3 recombinations 0.28 eV (22%) too high. In rev-vdW-DF2, 29 differences between them of over 0.2 eV (0.87 on average) were 58% off, and 86% had the right sign. So rev-vdW-DF2 missed our pass mark (0.2 eV and 25%, with differences under 50% off and 85% right in sign). RPBE met it. Trends between faces are barely tested. No measured case had a halogen, a precursor or a large ligand, or was on Mo or a silicide.", "In all 26 whole reactions that were checked against tabulated enthalpies (of metal halides, carbonyls and RuO₄), all four methods put the way from the gaseous precursor to the film too far uphill, by a mean 1.6 to 1.9 eV a molecule (47% to 57% of the mean size). Their spread doesn't show this error, and how it's shared among the steps is unknown.", "A random 162 steps were searched again on PET-MAD alone, about three times as hard and from another seed. In rev-vdW-DF2 its top was over 0.1 eV lower (about 14% of a typical barrier) in 24, and that much higher in 11. Only 10 of the lower ones were converged saddles that lead to the products, and those were at most 0.5 eV lower.", "As a test of the program alone, VASP made r²SCAN+rVV10 single points on the same structures for 1099 steps of smaller fragments without spin. Its barriers differed from our DFT code's by a mean 0.004 eV (0.6% of their mean size), and by at most 0.03."], "outcome": "The top is a saddle that was converged on DFT's forces, with a negative curvature along its mode. DFT relaxations from its two sides gave the structures before and after it. Those could stop at 0.05 eV/Å, so either may be a shelf and no true minimum.", "top_above_the_reactants_eV": {"r²SCAN+rVV10": 0.87, "optB88-vdW": 0.87, "RPBE": 0.92}, "reaction_energy_eV": {"rev-vdW-DF2": -2.29, "r²SCAN+rVV10": -2.5, "optB88-vdW": -2.22, "RPBE": -1.23, "range": "1.27 eV, 62% of their mean size (0.28 eV without RPBE)", "signs": "agree"}, "rates": {"about": "By transition-state theory, at kT/h over the highest in free energy of the top and the two sides, with no tunnelling, diffusion or count of equivalent paths. Where two fragments meet, a constant is per site, and is to be multiplied by both coverages. The adsorbate's atoms vibrate harmonically on a rigid slab, with imaginary modes and those under 50 cm⁻¹ raised to that, which understates the entropy of what is loosely bound.", "°C": [200, 300, 400], "forward": {"rev-vdW-DF2_zero_point_change_to_the_top_eV": -0.12, "rev-vdW-DF2_prefactor_over_the_top_at_300_°C_per_s": "2.3e+12", "log10_rate_constant_per_s": {"rev-vdW-DF2": [4.8, 6.1, 7.0], "r²SCAN+rVV10": [4.4, 5.8, 6.8], "optB88-vdW": [4.3, 5.7, 6.7], "RPBE": [3.9, 5.3, 6.4], "range": [0.9, 0.8, 0.6], "range_without_RPBE": [0.5, 0.4, 0.3]}}, "backward": {"rev-vdW-DF2_zero_point_change_to_the_top_eV": -0.06, "rev-vdW-DF2_prefactor_over_the_top_at_300_°C_per_s": "1.2e+13", "log10_rate_constant_per_s": {"rev-vdW-DF2": [-19.6, -13.9, -9.9], "r²SCAN+rVV10": [-22.2, -16.0, -11.7], "optB88-vdW": [-19.3, -13.7, -9.7], "RPBE": [-9.3, -5.4, -2.6], "range": [12.9, 10.6, 9.1], "range_without_RPBE": [2.9, 2.3, 2.0]}}}, "in_rev-vdW-DF2": {"apart": {"Rh(cod)(Cp)*": "C to 1 Rh (×4); C to 2 Rh", "O*": "O to 4 Rh", "Rh(cyclo[CCHCHCHCH])(cod)*": "Rh to 4 Rh; C to 1 Rh (×5); H to 1 Rh; C to 2 Rh", "OH*": "O to 2 Rh"}, "along_the_path": {"before": {"eV_against_the_top_on_the_structures_mesh": -0.81, "parting_C30–H31_Å": 1.09, "forming_H31–O32_Å": 2.1, "bonded": "C to 1 Rh (×4); O to 2 Rh"}, "top": {"eV_against_the_top_on_the_structures_mesh": 0.0, "parting_C30–H31_Å": 1.48, "forming_H31–O32_Å": 1.16, "bonded": "C to 1 Rh (×4); C to 2 Rh; O to 2 Rh"}, "after": {"eV_against_the_top_on_the_structures_mesh": -2.8, "parting_C30–H31_Å": 4.02, "forming_H31–O32_Å": 0.97, "bonded": "Rh to 4 Rh; C to 2 Rh (×3); C to 1 Rh (×2); O to 2 Rh"}}, "at_the_top": {"bonds_to_the_slab_Å": {"C22–Rh(s)": [2.24], "C24–Rh(s)": [2.19], "C26–Rh(s)": [2.19], "C28–Rh(s)": [2.23], "C30–Rh(s)": [2.35, 2.36], "O32–Rh(s)": [2.01, 2.01]}, "own_bonds_Å": {"Rh1–C2": 2.1, "Rh1–C4": 2.09, "C2–C4": 1.43, "C4–C6": 1.51, "C6–C9": 1.54, "Rh1–C12": 2.14, "C9–C12": 1.52, "Rh1–C14": 2.12, "C12–C14": 1.42, "C14–C16": 1.51, "C2–C19": 1.52, "C16–C19": 1.54, "Rh1–C22": 2.36, "C22–C24": 1.46, "C24–C26": 1.48, "Rh1–C28": 2.35, "C26–C28": 1.46, "Rh1–C30": 2.17, "C22–C30": 1.49, "C28–C30": 1.49, "H31–O32": 1.16}, "bader_charge_e": -0.63, "bader_charges_e": {"Rh1": 0.49, "C2": -0.07, "C4": -0.06, "C6": 0.06, "C9": 0.06, "C12": -0.09, "C14": -0.08, "C16": 0.06, "C19": 0.05, "C22": -0.18, "C24": -0.14, "C26": -0.14, "C28": -0.18, "C30": -0.38, "O32": -0.91}, "work_function_eV": {"clean": 5.37, "with_it": 4.17}, "d_band_centre_of_the_bonded_atoms_when_clean_eV": -1.69, "largest_move_of_a_slab_atom_Å": 0.11, "wavenumbers_cm-1": "974i 20 28 41 53 72 93 96 139 156 163 176 246 264 284 323 323 347 370 389 415 451 452 474 483 494 522 555 567 672 676 723 724 733 736 762 785 807 811 821 831 857 868 882 901 929 939 950 962 975 982 991 999 1013 1058 1070 1140 1155 1167 1183 1201 1204 1213 1218 1225 1252 1281 1286 1290 1293 1316 1318 1351 1353 1414 1424 1438 1442 1455 1467 2901 2901 2951 2958 2962 2965 2987 2994 3003 3013 3022 3025 3030 3034 3049 3059", "structure_Å": "Rh1 0.00 0.00 4.00; C2 -0.66 -1.80 4.87; H3 -1.20 -2.35 4.10; C4 0.77 -1.80 4.75; H5 1.18 -2.37 3.91; C6 1.73 -1.55 5.89; H7 2.73 -1.37 5.45; H8 1.83 -2.46 6.51; C9 1.34 -0.33 6.75; H10 2.24 0.10 7.20; H11 0.69 -0.63 7.58; C12 0.63 0.73 5.92; H13 1.21 1.65 5.73; C14 -0.77 0.83 5.80; H15 -1.19 1.82 5.55; C16 -1.77 -0.13 6.42; H17 -1.88 0.08 7.51; H18 -2.75 0.07 5.97; C19 -1.40 -1.61 6.19; H20 -2.31 -2.21 6.18; H21 -0.78 -1.99 7.01; C22 -1.19 0.33 1.99; H23 -2.18 0.01 2.31; C24 -0.73 1.71 2.15; H25 -1.32 2.49 2.66; C26 0.74 1.71 2.15; H27 1.33 2.47 2.66; C28 1.18 0.32 1.99; H29 2.18 -0.01 2.31; C30 -0.01 -0.58 1.91; H31 -0.01 -2.06 1.82; O32 0.00 -3.18 1.54; Rh(s) -1.39 -0.68 0.01; Rh(s) -1.35 2.04 0.07; Rh(s) 1.35 2.04 0.07; Rh(s) 1.39 -0.68 0.01; Rh(s) -1.39 -3.40 0.10; Rh(s) 1.39 -3.40 0.10"}}, "notes": ["Rh(cod)(Cp)* is taken as it lands from the gas, with no full bond from its Rh to the slab. A form with one may be much lower, and may be the one in which it lands on another face.", "Whatever has over nine atoms other than H is in a wider cell than the rest. Each energy is taken against its own cell's clean slab."], "doubts": ["Some of these results are doubtful; see the notes after them."], "notes_on_the_results": {"doubts": ["Rh(cyclo[CCHCHCHCH])(cod)* has a ring that lies on the slab, and holds its Rh by only one carbon, so it's well on the way to splitting."]}, "run_times": ["a search for a fragment's poses with the learned potential PET-MAD (156 atoms): 2,037 s on 16 vCPUs (AMD EPYC).", "a search for a step's saddles with the learned potential PET-MAD (157 atoms): 3,943 s on 16 vCPUs (Intel Xeon).", "rev-vdW-DF2 search for a saddle and its ends in our DFT code, with the learned potential PET-MAD choosing the steps, 3 runs (157 atoms): 3,099 to 15,241 s each on 16 vCPUs (AMD EPYC, Intel Xeon).", "rev-vdW-DF2 relaxation of a slab in our DFT code (125 atoms): 209 s on 16 vCPUs (Intel Xeon).", "a run of our DFT code that needed more memory, 2 runs (125 to 157 atoms): 234 to 1,071 s each on 16 vCPUs (AMD EPYC, Intel Xeon).", "rev-vdW-DF2 single point on a slab in our DFT code, with a search for lower electronic states, 2 runs (125 to 157 atoms): 517 to 957 s each on 32 vCPUs (AMD EPYC, Intel Xeon).", "r²SCAN+rVV10 single point on a slab in our DFT code, with a search for lower electronic states, 2 runs (125 to 157 atoms): 551 to 1,211 s each on 16 vCPUs (Intel Xeon).", "optB88-vdW single point on a slab in our DFT code, with a search for lower electronic states, 2 runs (125 to 157 atoms): 224 to 299 s each on 16 vCPUs (AMD EPYC, Intel Xeon).", "RPBE single point on a slab in our DFT code, with a search for lower electronic states, 2 runs (125 to 157 atoms): 101 to 221 s each on 16 vCPUs (AMD EPYC, Intel Xeon).", "rev-vdW-DF2 single point on a slab in our DFT code, with a search for lower electronic states (125 atoms): 273 s on 16 vCPUs (Intel Xeon).", "searches for saddles and their ends with a learned potential, and not DFT (157 atoms): 15 s on one shared H100.", "rev-vdW-DF2 relaxation of a held top in our DFT code, with the learned potential PET-MAD choosing the steps, 2 runs (157 atoms): 376 to 525 s each on 16 vCPUs (Intel Xeon).", "rev-vdW-DF2 force constants of an adsorbate by finite differences in our DFT code, 6 runs (157 atoms): 1,691 to 3,540 s each on 16 vCPUs (AMD EPYC, Intel Xeon)."]}